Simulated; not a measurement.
{"title": "Selective deposition: RuO₄ [ruthenium tetroxide] on a layer of the inhibitor pyrrole on bare Cu(111)", "layer": {"each_molecule_binds_by": "pyrrole → C₄H₄N* + ½ H₂", "molecules_in_the_full_cell": 6, "molecules_per_nm2": 4.0, "note": "The layer is taken as given here, whether or not it would form and last at a process's temperature."}, "notation": "A star marks what is bound to the surface, and an inhibitor's group is written as its formula in square brackets.", "series": [{"series": "Selective deposition: RuO₄ [ruthenium tetroxide] on a layer of pyrrole on each surface", "what_changes": "the surface"}, {"series": "Selective deposition: each precursor on a layer of pyrrole on bare Cu(111)", "what_changes": "the precursor"}, {"series": "Selective deposition: RuO₄ [ruthenium tetroxide] on a layer of each inhibitor on bare Cu(111)", "what_changes": "the inhibitor"}], "method": {"slab": "The slab was cut from the bulk crystal, with 4 atomic layers. The lowest 2 are held at the bulk's places. Its pattern was then repeated in a wider cell. Learned potentials proposed the layer's packing. For this record DFT relaxed all but the 54 held atoms of the slab's 162 (Cu₁₀₈C₂₄H₂₄N₆), in a periodic cell of 13.08 by 13.08 Å at 120° (1.48 nm²) that is 25 Å high. Those atoms and that height are the full layer's.", "dft": "Plane-wave PAW DFT, with a cutoff of 540 eV (around which the plane waves fade out), a 2×2 mesh of k-points shifted from Γ by 0.5 and 0.5 of a step, Gaussian smearing of 0.2 eV and a dipole correction. Each gas is one molecule in a box, at the same cutoff. Structures were converged on r²SCAN+rVV10's own forces, to 0.05 eV/Å, or at worst 0.1, unless a doubt says otherwise, by our optimiser, in which a learned potential only chooses the next point. Each energy is then a single point with a search for lower electronic states, magnetic ones included. The values in optB88-vdW and rev-vdW-DF2 are such single points on r²SCAN+rVV10's structures, and not those methods' own minima or saddles. The values on a finer k-mesh are single points on the same structures.", "search": "The structures were proposed by the potential PET-MAD (PET-MAD-S 1.6, learned from r²SCAN without spin), with D3(BJ) added. For binding, the whole precursor was dropped on the layer from up to 32 starts, and the lowest were briefly annealed with the layer. A reaction's own start counts as bound too, unless the potential's way in to it has a hump that would hinder it. A lower start behind such a hump is noted, or listed as a reaction if it binds by over 1.8 eV. Each search's energies count from the lowest, in DFT, of a few forms of the layer alone, among them any lower one that it had itself made. These reactions were searched, unless a note says otherwise: the sort that is fastest on the clean face and up to two others, at the roomiest places that the layer leaves, and the likeliest of a few sorts of attack on the inhibitor. For each, the precursor was lowered into the layer from up to 32 starts, held with its bonds half made, and annealed. The lowest structures were climbed to saddles, or scanned along those bonds. Where the top was low, the precursor was also drawn back out by stages, to look for a higher point on its way in. DFT then converged the best path's top and its products, but didn't follow the path between them. A saddle has a negative curvature in DFT along the reacting bonds, and may have soft unstable motions besides. Where none was reached, the top is a structure that springs held, without the springs' energy, which can lie above or below the true saddle. Where the way in has a top too, the values are for the one whose free energy at 500 K is estimated to be higher, and each rate takes whichever is higher by its own method and temperature. A second learned potential also annealed some of the best structures, and its structure is used where DFT found that clearly lower. A lower pose or path, or another reaction altogether, may exist.", "states": "All of these are r²SCAN+rVV10's, unless a key names another method. An atom's number is its place in the cell, and a bonded neighbour is any atom within about 1.3 times the sum of the covalent radii, which at a saddle can be a mere contact. Energies count from the surface before the step, with any arriving gas far away. Atoms' moments are Hirshfeld's. The dipole is the whole cell's, and is positive where its positive end is on top. The room above a site is the mean distance to the inhibitors' nearest heavy atom from points 1.5, 3 and 4.5 Å above it, each counted up to 6 Å. Positions are those of the precursor and the atoms that hold it, with the vacuum along +z.", "rates": "Rates are by transition-state theory, from each named method's energies on r²SCAN+rVV10's structures, with a value for each temperature. The spread is the range of the methods' logarithms. rev-vdW-DF2 and optB88-vdW are close kin, so their agreement shows little. Gases are ideal, with their translation, rigid rotation, symmetry number and spin. Vibrations from the clean face are r²SCAN+rVV10's harmonic ones for the same sort of state without the inhibitor, so they leave out any entropy that crowding takes. Estimated vibrations come from a rule of ours, which turns a gas's rigid motions into soft vibrations and is fitted to calculated ones, so their prefactors are only typical ones. On 919 calculated states, most of them outside that fit, it misses the free energy's thermal part by 12% on average (about 13-fold in a rate at 280 °C), and by far more with bulky ligands, so it's shifted to match a like calculated state where there is one. Every site is taken to cover 0.2 nm², to match the calculated one, to ignore its neighbours and to trap each molecule that strikes it while it's empty. Desorption follows from that by detailed balance. “At once” marks a constant over kT/h, about 10¹³ s⁻¹, where this theory fails and no spread is given. A reaction's rate is how fast an unreacted site is converted for good, if that were its only reaction. A product can fall back until its by-product leaves, or until a further step uses it up, which is assumed to take a second. Only the time that a site spends unreacted is counted, so a rate can exceed that step's. The rate includes the wait for a molecule, so it can't exceed the collisions, and methods that all reach that limit may still differ on the barrier. Tunnelling, other conformers and a weakly bound molecule's free gliding are left out, so the spread isn't the whole error. These are single steps on an ideal face, and not rates of growth."}, "known_errors": ["This method's transition states missed our check against measurements: r²SCAN+rVV10 put 18 of 19, mostly of small molecules on silicon and metals, lower against the gas than experiments do, and was off by 0.38 eV on average (76% of their mean size, or 3.7 decades in a rate at 250 °C), and rev-vdW-DF2 by 0.30 eV (59%). A second check judged r²SCAN+rVV10's mean errors by pass marks that we fixed beforehand. Its measurements are mostly of small molecules, and its desorptions mostly of weakly bound ones, near 200 K. The 55 free-energy barriers to desorption from metals were 22% off, mostly too high, which passes, but is no better than guessing one value for all (rev-vdW-DF2 was 30% off, mostly too low, and misses). Without Au and Ag r²SCAN+rVV10's error is 32%, which would miss. The 31 on bare oxides and graphite were 18% off, which passes (rev-vdW-DF2 was 29% off, and misses). The 20 prefactors of desorption were 1.5 decades off, mostly too high, which only just passes, but is no better than guessing one value for all. The 16 free-energy barriers to a first reaction on metals were 26% off, mostly too low, which misses (rev-vdW-DF2 was 26% off, mostly too low, and misses). The 14 free-energy barriers to a layer's decomposition on metals were 51% off, mostly too high, which misses, and is no better than guessing one value for all (rev-vdW-DF2 was 50% off, and misses). The worst was four times too high, in a perfect layer that left its fragments no free site, and 3 more layers gave no value. The 10 chances that a precursor reacts at a collision were 4.2 decades off, too high in 8, which misses, and is no better than guessing one value for all (rev-vdW-DF2 was 4.0 decades off, too high in 8, and misses). About half of those references are our estimates from the dose that saturates a face, whereas the calculation is for its best site. The 12 chances that H₂ or CH₄ reacts at a collision with a metal were 1.6 decades off, too high in 12, which passes (rev-vdW-DF2 was 1.0 decades off, too high in 10, and passes). The 43 full layers' densities were 27% off, which misses. On metals the outcome was right for 42 of 43 molecules that react on heating, and 18 of 27 that leave whole, which misses. Another 5 of its slowest cases hadn't ended. No rate was checked for a precursor of Mo, Ru or Hf, on a native oxide, or for any precursor on a layer.", "The layer is one packing in a small periodic cell, on an ideal slab, and a missing molecule repeats in every cell. A real layer has a range of gaps, and boundaries and dirt, and can spread aside to make room. A co-reactant can also change it, as by hydrolysing a silane's remaining ligands. So these numbers don't say whether a real film grows. No barrier in a layer has been checked against a measurement.", "Forty cases on layers were searched again, from another seed and with twice the effort. In r²SCAN+rVV10, 76 bound states moved by 0.06 eV on average (5% of the binding), and three were lower by 0.2 to 0.9 eV. 126 reactions' tops moved by 0.15 eV (13% of their mean distance from the gas's level): 12 were lower by 0.2 to 1.3 eV, and 14 higher by 0.2 to 1.0. So the fastest rate at 250 °C moved over a hundredfold on 17 of 75 faces. Both searches share their potentials and their rules for sites, and can miss the same path.", "Outside the rates, energies are electronic ones, extrapolated to no smearing, with no zero-point, thermal or entropy terms and no spin–orbit coupling. They hold for this slab and coverage, and the slab's size wasn't varied for this case.", "These are calculated steps on ideal slabs, and no forecast of whether or where a film grows, even where the methods agree. A rule that we built on such steps called 22 of 50 published cases of selective deposition rightly (44%), where always saying “no selectivity” gets 25."], "on_the_full_layer": {"the_layer_alone": {"room_above_the_roomiest_site_Å": 3.1, "work_function_eV": 4.48, "dipole_e_Å": 0.39}, "binding": {"value": {"quantity": "adsorption energy of the whole precursor, which is negative where it binds", "eV": {"r²SCAN+rVV10": -3.3, "optB88-vdW": -2.51, "rev-vdW-DF2": -2.3, "r²SCAN+rVV10 on a finer k-mesh": -3.29}, "agreement": "The slab's 3 methods with dispersion agree on the sign, and span 1.00 eV, or 30% of r²SCAN+rVV10's value."}, "held_by": "bonding of its O to the face's Cu and bonding of its Ru to the face's Cu", "shortest_distances_Å": {"its O to the face's Cu": 1.94}, "height_of_its_Ru_above_the_undisturbed_layer's_highest_heavy_atom_Å": -1.7, "bader_charge_of_the_bound_molecule_e": -2.06}, "reactions": [{"sort": "scission of its Ru–O bond", "equation": "RuO₄ → RuO₃* + O*", "outcome": "DFT converged a saddle, which in the learned potential leads from the whole precursor to the products.", "doubts": ["Some of these results are doubtful; see the notes after them."], "values": [{"quantity": "energy of the saddle, from the layer and the gas apart", "eV": {"r²SCAN+rVV10": -2.23, "optB88-vdW": -1.34, "rev-vdW-DF2": -1.15, "r²SCAN+rVV10 on a finer k-mesh": -2.14}, "agreement": "The slab's 3 methods with dispersion agree on the sign, and span 1.08 eV, or 48% of r²SCAN+rVV10's value."}, {"quantity": "barrier, from the bound precursor to the saddle", "eV": {"r²SCAN+rVV10": 1.08, "optB88-vdW": 1.18, "rev-vdW-DF2": 1.16, "r²SCAN+rVV10 on a finer k-mesh": 1.15}, "agreement": "The slab's 3 methods with dispersion span 0.10 eV, or 9% of r²SCAN+rVV10's value."}, {"quantity": "that top less the same reaction's on the clean face, each from its own reactants apart, in its own cell and at its own best site, which needn't be the same one", "eV": {"r²SCAN+rVV10": 0.58, "optB88-vdW": 0.56, "rev-vdW-DF2": 0.65}, "agreement": "The slab's 3 methods with dispersion agree on the sign, and span 0.09 eV, or 16% of r²SCAN+rVV10's value."}, {"quantity": "reaction energy with all the products on the surface, from the layer and the gas apart", "eV": {"r²SCAN+rVV10": -2.74, "optB88-vdW": -1.85, "rev-vdW-DF2": -1.71, "r²SCAN+rVV10 on a finer k-mesh": -2.68}, "agreement": "The slab's 3 methods with dispersion agree on the sign, and span 1.03 eV, or 38% of r²SCAN+rVV10's value."}], "notes": ["In optB88-vdW the atoms' moments differ much from r²SCAN+rVV10's in the reaction's top.", "In rev-vdW-DF2 the atoms' moments differ much from r²SCAN+rVV10's in the reaction's top."], "states": [{"state": "the reaction's top", "energy_eV": -2.23, "lengths_Å": {"Ru163–O164": 2.32, "Ru163–Cu107": 2.48, "O164–Cu107": 1.91}, "height_of_its_Ru_above_the_undisturbed_layer's_highest_heavy_atom_Å": -2.2, "bonded_neighbours_Å": {"Cu107": "O164 1.91, 9 Cu at 2.33 to 2.63, Ru163 2.48", "Ru163": "O165 1.68, O167 1.89, O166 1.92, O164 2.32, Cu107 2.48, Cu85 2.69, Cu88 2.74", "O164": "Cu107 1.91, Cu108 1.94, Cu106 1.99, Ru163 2.32"}, "bader_charges_e": {"Cu107": 0.19, "Ru163": 1.54, "O164": -1.04}, "moments_muB": {"cell": 1.44, "Cu107": 0.02, "Ru163": 0.86, "O164": 0.05}, "work_function_eV": 4.7, "dipole_e_Å": 0.2}, {"state": "the products on the surface", "energy_eV": -2.74, "lengths_Å": {"Ru163–O164": 3.24, "Ru163–Cu107": 2.57, "O164–Cu107": 1.92}, "height_of_its_Ru_above_the_undisturbed_layer's_highest_heavy_atom_Å": -2.0, "bonded_neighbours_Å": {"Cu107": "O164 1.92, 9 Cu at 2.48 to 2.60, Ru163 2.57", "Ru163": "O165 1.67, O166 1.87, O167 2.05, N157 2.11, Cu107 2.57, Cu88 2.60, Cu85 2.91", "O164": "Cu106 1.86, Cu108 1.87, Cu107 1.92"}, "bader_charges_e": {"Cu107": 0.26, "Ru163": 1.48, "O164": -1.02}, "work_function_eV": 4.69, "dipole_e_Å": 0.2}], "positions_Å": {"the reaction's top": "Cu85 2.85 5.06 12.20; Cu87 2.93 2.53 12.17; Cu88 5.15 3.70 12.09; Cu89 7.27 5.04 12.10; Cu106 5.11 8.82 12.16; Cu107 4.97 6.30 11.86; Cu108 7.27 7.52 12.17; Ru163 4.66 5.42 14.16; O164 5.71 7.31 13.31; O165 4.36 6.24 15.60; O166 3.61 3.91 13.61; O167 6.23 4.50 13.64"}, "notes_on_the_results": {"doubts": ["The search moved inhibitors by up to 2.4 Å across the face, and the energies include that. No barrier to those moves was calculated, so the layer may block more than this shows."]}}], "not_searched": ["No further reaction was searched, since in the learned potential the precursor reacts freely with the face itself."], "note_on_the_rates": "The bound precursor hardly leaves at these temperatures, so its metal is taken up however slowly it then reacts.", "rates": {"celsius": [150, 250, 350], "gas_pressure_Pa": 10, "log10_collisions_with_a_site_per_second": [4.3, 4.3, 4.2], "the_whole_molecule": {"vibrations": "estimated", "entropy_of_adsorption_J_per_mol_K_at_250_C_and_1_bar": -172, "desorption": {"log10_prefactor_per_second_at_250_C": 17.0, "arrhenius_activation_energy_eV_at_250_C": {"r²SCAN+rVV10": 3.29, "rev-vdW-DF2": 2.29, "optB88-vdW": 2.5}, "log10_rate_constant_per_second": {"r²SCAN+rVV10": [-22.2, -14.7, -9.6], "rev-vdW-DF2": [-10.3, -5.1, -1.5], "optB88-vdW": [-12.8, -7.1, -3.2], "spread": [11.9, 9.6, 8.1]}}, "log10_share_of_sites_taken_if_it_did_not_react": {"r²SCAN+rVV10": [0.0, 0.0, 0.0], "rev-vdW-DF2": [0.0, 0.0, 0.0], "optB88-vdW": [0.0, 0.0, 0.0], "spread": [0.0, 0.0, 0.0]}}, "reactions": [{"equation": "RuO₄ → RuO₃* + O*", "note": "By r²SCAN+rVV10 at 150 °C its product mostly falls back, so its rate rests on the assumed further step, and would be higher if that is quicker.", "vibrations": "from the clean face and estimated", "over_its_transition_state_from_the_bound_molecule": {"log10_prefactor_per_second_at_250_C": 13.2, "arrhenius_activation_energy_eV_at_250_C": {"r²SCAN+rVV10": 1.12, "rev-vdW-DF2": 1.2, "optB88-vdW": 1.22}, "log10_rate_constant_per_second": {"r²SCAN+rVV10": [-0.2, 2.4, 4.1], "rev-vdW-DF2": [-1.1, 1.6, 3.5], "optB88-vdW": [-1.3, 1.4, 3.3], "spread": [1.1, 1.0, 0.8]}}, "log10_reverse_rate_constant_per_second": {"r²SCAN+rVV10": [6.4, 7.6, 8.3], "rev-vdW-DF2": [5.8, 7.1, 7.9], "optB88-vdW": [6.4, 7.5, 8.3], "spread": [0.6, 0.5, 0.4]}, "log10_rate_of_first_reaching_its_product_per_site_per_second": {"r²SCAN+rVV10": [-0.2, 2.4, 3.9], "rev-vdW-DF2": [-1.1, 1.6, 3.4], "optB88-vdW": [-1.3, 1.4, 3.3], "spread": [1.1, 1.0, 0.6]}, "log10_rate_per_site_per_second": {"r²SCAN+rVV10": [-6.6, -5.2, -4.2], "rev-vdW-DF2": [-7.0, -5.5, -4.5], "optB88-vdW": [-7.7, -6.1, -5.0], "spread": [1.1, 0.9, 0.8]}}]}}, "on_the_layer_with_one_molecule_missing": {"the_layer_alone": {"room_above_the_roomiest_site_Å": 3.1, "work_function_eV": 4.35, "dipole_e_Å": 0.5}, "binding": {"value": {"quantity": "adsorption energy of the whole precursor, which is negative where it binds", "eV": {"r²SCAN+rVV10": -3.55, "optB88-vdW": -2.76, "rev-vdW-DF2": -2.56, "r²SCAN+rVV10 on a finer k-mesh": -3.54}, "agreement": "The slab's 3 methods with dispersion agree on the sign, and span 0.99 eV, or 28% of r²SCAN+rVV10's value."}, "held_by": "bonding of its O to the face's Cu and bonding of its Ru to the face's Cu", "shortest_distances_Å": {"its O to the face's Cu": 1.95}, "height_of_its_Ru_above_the_undisturbed_layer's_highest_heavy_atom_Å": -1.7, "bader_charge_of_the_bound_molecule_e": -2.03}, "reactions": [{"sort": "scission of its Ru–O bond", "equation": "RuO₄ → RuO₃* + O*", "outcome": "DFT converged a saddle, which in the learned potential leads from the whole precursor to the products. On the way in between the inhibitors, the potential found no hump that lay above both its own top of the reaction and a level 1.1 eV under the gas.", "doubts": ["Some of these results are doubtful; see the notes after them."], "values": [{"quantity": "energy of the saddle, from the layer and the gas apart", "eV": {"r²SCAN+rVV10": -2.53, "optB88-vdW": -1.71, "rev-vdW-DF2": -1.51, "r²SCAN+rVV10 on a finer k-mesh": -2.5}, "agreement": "The slab's 3 methods with dispersion agree on the sign, and span 1.02 eV, or 40% of r²SCAN+rVV10's value."}, {"quantity": "barrier, from the bound precursor to the saddle", "eV": {"r²SCAN+rVV10": 1.02, "optB88-vdW": 1.05, "rev-vdW-DF2": 1.06, "r²SCAN+rVV10 on a finer k-mesh": 1.04}, "agreement": "The slab's 3 methods with dispersion span 0.04 eV, or 4% of r²SCAN+rVV10's value."}, {"quantity": "that top less the same reaction's on the clean face, each from its own reactants apart, in its own cell and at its own best site, which needn't be the same one", "eV": {"r²SCAN+rVV10": 0.28, "optB88-vdW": 0.18, "rev-vdW-DF2": 0.28}, "agreement": "The slab's 3 methods with dispersion agree on the sign, and span 0.10 eV, or 36% of r²SCAN+rVV10's value."}, {"quantity": "reaction energy with all the products on the surface, from the layer and the gas apart", "eV": {"r²SCAN+rVV10": -2.9, "optB88-vdW": -2.09, "rev-vdW-DF2": -1.93, "r²SCAN+rVV10 on a finer k-mesh": -2.88}, "agreement": "The slab's 3 methods with dispersion agree on the sign, and span 0.97 eV, or 33% of r²SCAN+rVV10's value."}], "states": [{"state": "the reaction's top", "energy_eV": -2.53, "lengths_Å": {"Ru154–O156": 2.86, "Ru154–Cu86": 3.12, "O156–Cu88": 1.87}, "height_of_its_Ru_above_the_undisturbed_layer's_highest_heavy_atom_Å": -1.6, "bonded_neighbours_Å": {"Cu86": "O155 1.95, 9 Cu at 2.44 to 2.65", "Cu88": "O156 1.87, 9 Cu at 2.40 to 2.63", "Ru154": "O157 1.64, O158 1.88, O155 1.88, Cu87 2.81", "O156": "Cu88 1.87, Cu85 1.87, Cu87 1.98"}, "bader_charges_e": {"Cu86": 0.21, "Cu88": 0.26, "Ru154": 1.53, "O156": -1.03}, "work_function_eV": 4.72, "dipole_e_Å": 0.18}, {"state": "the products on the surface", "energy_eV": -2.9, "lengths_Å": {"Ru154–O156": 4.21, "Ru154–Cu86": 2.52, "O156–Cu88": 1.85}, "height_of_its_Ru_above_the_undisturbed_layer's_highest_heavy_atom_Å": -2.0, "bonded_neighbours_Å": {"Cu86": "O155 1.96, 9 Cu at 2.38 to 2.67, Ru154 2.52", "Cu88": "O156 1.85, 9 Cu at 2.42 to 2.62", "Ru154": "O157 1.68, O158 1.77, O155 1.90, Cu86 2.52, Cu91 2.69, Cu90 2.76", "O156": "Cu88 1.85, Cu85 1.87, Cu87 1.91"}, "bader_charges_e": {"Cu86": 0.16, "Cu88": 0.26, "Ru154": 1.41, "O156": -1.02}, "work_function_eV": 4.72, "dipole_e_Å": 0.18}], "positions_Å": {"the reaction's top": "Cu84 0.71 3.79 12.16; Cu85 2.90 5.12 12.15; Cu86 0.68 1.14 12.16; Cu87 2.92 2.56 12.07; Cu88 5.17 3.79 12.20; Cu91 2.88 -0.12 12.15; Cu92 5.13 1.27 12.15; Ru154 2.41 1.71 14.69; O155 1.11 2.44 13.55; O156 3.68 3.88 13.32; O157 2.28 1.47 16.31; O158 3.66 1.06 13.45"}, "notes_on_the_results": {"doubts": ["The relaxation of the products on the surface stopped short, with a largest force of 0.23 eV/Å, so its energy is too high."]}}], "not_searched": ["No further reaction was searched, since in the learned potential the precursor reacts freely with the face itself."], "note_on_the_rates": "The bound precursor hardly leaves at these temperatures, so its metal is taken up however slowly it then reacts.", "rates": {"celsius": [150, 250, 350], "gas_pressure_Pa": 10, "log10_collisions_with_a_site_per_second": [4.3, 4.3, 4.2], "the_whole_molecule": {"vibrations": "estimated", "entropy_of_adsorption_J_per_mol_K_at_250_C_and_1_bar": -172, "desorption": {"log10_prefactor_per_second_at_250_C": 17.0, "arrhenius_activation_energy_eV_at_250_C": {"r²SCAN+rVV10": 3.54, "rev-vdW-DF2": 2.55, "optB88-vdW": 2.75}, "log10_rate_constant_per_second": {"r²SCAN+rVV10": [-25.1, -17.1, -11.6], "rev-vdW-DF2": [-13.4, -7.6, -3.6], "optB88-vdW": [-15.8, -9.5, -5.2], "spread": [11.7, 9.5, 8.0]}}, "log10_share_of_sites_taken_if_it_did_not_react": {"r²SCAN+rVV10": [0.0, 0.0, 0.0], "rev-vdW-DF2": [0.0, 0.0, 0.0], "optB88-vdW": [0.0, 0.0, 0.0], "spread": [0.0, 0.0, 0.0]}}, "reactions": [{"equation": "RuO₄ → RuO₃* + O*", "note": "By r²SCAN+rVV10 at 150 °C its product mostly falls back, so its rate rests on the assumed further step, and would be higher if that is quicker, as when its parts move apart on the metal or one of them desorbs.", "vibrations": "from the clean face and estimated", "over_its_transition_state_from_the_bound_molecule": {"log10_prefactor_per_second_at_250_C": 13.2, "arrhenius_activation_energy_eV_at_250_C": {"r²SCAN+rVV10": 1.07, "rev-vdW-DF2": 1.1, "optB88-vdW": 1.1}, "log10_rate_constant_per_second": {"r²SCAN+rVV10": [0.5, 2.9, 4.6], "rev-vdW-DF2": [0.1, 2.6, 4.3], "optB88-vdW": [0.1, 2.6, 4.3], "spread": [0.4, 0.3, 0.3]}}, "log10_reverse_rate_constant_per_second": {"r²SCAN+rVV10": [8.1, 8.9, 9.5], "rev-vdW-DF2": [7.4, 8.4, 9.0], "optB88-vdW": [8.1, 8.9, 9.5], "spread": [0.7, 0.5, 0.5]}, "log10_rate_of_first_reaching_its_product_per_site_per_second": {"r²SCAN+rVV10": [0.5, 2.9, 4.1], "rev-vdW-DF2": [0.1, 2.6, 3.9], "optB88-vdW": [0.1, 2.6, 4.0], "spread": [0.4, 0.3, 0.2]}, "log10_rate_per_site_per_second": {"r²SCAN+rVV10": [-7.6, -6.0, -4.9], "rev-vdW-DF2": [-7.3, -5.8, -4.7], "optB88-vdW": [-7.9, -6.3, -5.1], "spread": [0.6, 0.5, 0.4]}}]}}, "run_times": ["annealing of the layer with the learned potential PET-MAD and D3(BJ), 2 runs (153 to 162 atoms): 418 to 434 s each on 16 vCPUs (Intel Xeon).", "search for the precursor's poses on the layer with the learned potential PET-MAD and D3(BJ), 2 runs (158 to 167 atoms): 1,204 to 1,225 s each on 16 vCPUs (AMD EPYC, Intel Xeon).", "search for the precursor's reaction in the layer with the learned potential PET-MAD and D3(BJ), 2 runs (158 to 167 atoms): 2,799 to 4,244 s each on 16 vCPUs (AMD EPYC, Intel Xeon).", "r²SCAN+rVV10 relaxation of a molecule in the DFT code, with the learned potential PET-MAD choosing the steps (5 atoms): 27 s on 8 vCPUs (AMD EPYC).", "r²SCAN+rVV10 single point of a molecule in the DFT code, with a search for lower electronic states, 2 runs (5 atoms): 30 to 35 s each on 8 vCPUs (AMD EPYC).", "r²SCAN+rVV10 relaxation, with the learned potential PET-MAD choosing the steps, 11 runs (153 to 167 atoms): 124 to 5,772 s each on 16 vCPUs (AMD EPYC, Intel Xeon).", "anneals by molecular dynamics, and relaxations with a learned potential, and not DFT, 5 runs (158 to 167 atoms): 71 to 200 s each on one shared H100.", "r²SCAN+rVV10 single point, with a search for lower electronic states, 8 runs (153 to 167 atoms): 910 to 6,338 s each on 16 vCPUs (AMD EPYC, Intel Xeon).", "r²SCAN+rVV10 search for a saddle in the DFT code, with the learned potential PET-MAD choosing the steps, 4 runs (158 to 167 atoms): 712 to 3,903 s each on 16 vCPUs (AMD EPYC, Intel Xeon).", "r²SCAN+rVV10 search for a saddle in the DFT code, with the learned potential PET-MAD choosing the steps (167 atoms): 3,240 s on 32 vCPUs (Intel Xeon).", "r²SCAN+rVV10 single point, with a search for lower electronic states, 7 runs (153 to 167 atoms): 816 to 8,466 s each on 32 vCPUs (AMD EPYC, Intel Xeon).", "rev-vdW-DF2 single point, with a search for lower electronic states, 7 runs (153 to 167 atoms): 548 to 2,818 s each on 16 vCPUs (AMD EPYC, Intel Xeon).", "optB88-vdW single point, with a search for lower electronic states, 7 runs (153 to 167 atoms): 510 to 2,302 s each on 16 vCPUs (AMD EPYC, Intel Xeon).", "rev-vdW-DF2 single point of a molecule in the DFT code, with a search for lower electronic states (5 atoms): 14 s on 8 vCPUs (AMD EPYC).", "optB88-vdW single point of a molecule in the DFT code, with a search for lower electronic states (5 atoms): 13 s on 8 vCPUs (AMD EPYC).", "a run of the DFT code that needed more memory (167 atoms): 2,809 s on 60 vCPUs (Intel Xeon).", "rev-vdW-DF2 single point, with a search for lower electronic states (167 atoms): 453 s on 32 vCPUs (AMD EPYC).", "optB88-vdW single point, with a search for lower electronic states (167 atoms): 446 s on 32 vCPUs (AMD EPYC).", "r²SCAN+rVV10 single point, with a search for lower electronic states, 2 runs (167 atoms): 1,857 to 2,417 s each on 60 vCPUs (AMD EPYC, Intel Xeon)."]}